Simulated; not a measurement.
{"title": "Si(OH)₂ leaving (*Si)Si(OH)₃, on Si(111), with one H on each top Si atom", "sort": "elimination of a divalent product", "process": "chemical etching, by neutral molecules or atoms in a vacuum, with no ions, light or solvent", "equation": "(*Si)Si(OH)₃ → *Si(OH) + Si(OH)₂(g)", "notation": "A star marks an atom that is bound to the rest of the solid, a dot a dangling bond, and (g) one molecule or atom in the gas.", "surface": "Si(111), with one H on each top Si atom. In place of one H, a further Si atom with OH, OH and OH was bound to the surface.", "series": [{"series": "A surface atom hands back one end group and leaves with two (the surface: Si(111), with one H on each top Si atom; the site: 1; the atom's bonds to the solid: 1; the added atom: Si; the group that moves: OH)", "what_changes": "the atom's end groups", "here": "(OH)₃"}], "method": {"slab": "The slab was cut from the bulk crystal, with 3 bilayers and an H-capped back. The lowest bilayer and its H are held. For this record DFT relaxed all but the 27 held atoms of the slab's 78 (Si₅₅H₂₀O₃), in a periodic cell of 11.53 by 11.53 Å at 120° (1.15 nm²) that is 25 Å high. The cell's sides and the held atoms' places were set beforehand, with our DFT code, another plane-wave PAW code.", "dft": "Plane-wave PAW DFT in VASP 6.6.1, with a cutoff of 500 eV, a 2×2 mesh of k-points shifted from Γ by 0.5 and 0.5 of a step, Gaussian smearing of 0.01 eV and a dipole correction. Each gas is one molecule in a box, at the same cutoff. The PAW datasets are VASP's H_GW, O_GW_new and Si, whose projectors are applied in real space on slabs. Structures were converged on r²SCAN+rVV10's own forces, to 0.03 eV/Å unless a doubt says otherwise, by our optimiser, in which a learned potential only chooses the next point. Each energy is then a single point from a fresh start, with its total moment held at a whole number. Where a closed shell on a slab had orbitals that polarise easily, or a narrow gap, a start with opposed moments was tried too, and a triplet if that won, if the gap was narrow or, in r²SCAN+rVV10, if one atom had filled and empty levels close together. A molecule with a small gap was tried at other total moments. Other methods began from r²SCAN+rVV10's moments, and on a slab kept an open shell's total. The lowest state is given, and that search can miss a lower one. The values in HSE06-D3(BJ), rev-vdW-DF2 and RPBE are such single points on r²SCAN+rVV10's structures, and not those methods' own minima or saddles. RPBE has no dispersion term, so can put a state that dispersion binds, as it does a large adsorbed molecule, far too high. Short launches in RPBE start each run, seed its spins, and print the charges of r²SCAN+rVV10's orbitals, which they then hold still. Their energies and forces, of which VASP can warn, aren't used. HSE06's exact exchange is on VASP's coarser grid (PRECFOCK = Fast), which by an estimate puts about 1% of such cases off by 0.02 to 0.05 eV, or over 10% of a small value.", "search": "Paths were searched with the potential PET-MAD (PET-MAD-S 1.6, learned from r²SCAN without spin), with D3(BJ) added. From 3 choices of reacting atoms it relaxed 112 poses with the bonds half made, tried to climb from 16 of them to saddles, and drove the bonds from 10 other starts, and found 17 paths, repeats included. 3 of the lowest paths were then tried in DFT. The record gives the lowest, preferring those without side reactions. Each saddle has a negative curvature in DFT, and was followed down on both sides. A lower path, or another reaction altogether, may exist. Beside those counts, a second search from 40 new starts, with another learned potential, offered DFT two further paths. The path that is given came from it. The lowest product was also sought by a second search, from new starts.", "clusters": "A value “on a cluster” is the slab's in HSE06-D3(BJ), plus the named method's less HSE06-D3(BJ)'s on H12O3Si5, which is cut from each structure around the reacting atoms, with H on its 9 cut bonds. A gas is its own cluster. Those runs are PySCF's, all-electron and scalar-relativistic (X2C), with density fitting and no counterpoise correction. The functionals are in x2c-TZVPPall with added diffuse functions, and the VV10 and rVV10 terms are evaluated on densities that were converged without them. CCSD(T) is on restricted Hartree–Fock orbitals in x2c-TZVPPall, with a frozen core, and without the empty natural orbitals that MP2 and HSE06 hardly fill. MP2 adds those orbitals and the step to x2c-QZVPPall with diffuse functions, without extrapolating. Whatever the cluster leaves out, such as most of a molecule's binding by dispersion, stays the hybrid's. As a test of the cut, the change from r²SCAN+rVV10 to HSE06-D3(BJ) in the reaction energy differs by 0.10 eV between cluster and slab, or 4% of that value. In six steps of deposition, ωB97M-V's values on a cluster lay a mean 0.07 eV (6%) from its values on the whole slab in our DFT code, mostly binding more, and 0.19 eV (25%) for one adsorption.", "zero_point_terms": "They are harmonic, from the vibrations of 11 atoms at and around the reacting bonds, with all the others held. DFT's are from central differences of 0.03 Å, which soften the turning of an X–H, so that a free H₂'s or HF's reads up to about 200i cm⁻¹. "}, "known_errors": ["Against seven measured activation energies of eliminations from silanes, halodisilanes and germanes in the gas, r²SCAN+rVV10 with zero-point terms was off by 0.18 eV on average (8%), and missed our mark on the changes between like reactions (0.28 eV off, or about 100% of their mean size). On those molecules ωB97M-V (7%) and CCSD(T) (5%) met our marks. Taking SiF₂, SiCl₂, GeCl₂ or GeBr₂ out of a whole dimer on a perfect (100) terrace needed about twice the energy that their measured desorption temperatures imply (2.1 eV or 93% more, for an assumed prefactor of 10¹⁴ per second), which missed our mark, so a real face probably loses them by another route. These checks, and any counts of repeated searches, are from calculations in our DFT code, another code. The quickest 26 of 28 steps that were searched afresh in both codes had the same sort of outcome, though in one a search found only a part of the path. Their r²SCAN+rVV10 barriers and other energies differed by a mean 0.018 eV (under 2%), and by at most 0.05 eV but for two reaction energies (0.13 and 0.28 eV), whose searches probably found different products. The other 2 weren't compared.", "In a random 44 steps with a whole barrier, a harder search from another seed moved that by a mean 0.04 eV (3%), and lowered no highest saddle by over 0.05 eV, but in two it found only a barrier 0.3 or 0.5 eV (5 or 48%) higher. Of eight with a partial or stray path, it lowered one by 1.05 eV (75% of those barriers' mean). Of 11 with no barrier, it gave a saddle in one. ", "Energies are electronic ones, extrapolated to no smearing, with no zero-point, thermal or entropy terms and no spin–orbit coupling. They hold for this slab and coverage, and the slab's size wasn't varied for this case."], "doubts": ["Some of these results are doubtful; see the notes after them."], "reacting_bonds": {"mechanism_searched": "The reacting Si atom hands OH to the Si atom below it, and leaves.", "site_and_mechanism": "directly", "bonds_to_form": ["Si46–O73"], "bonds_to_break": ["Si72–O73", "Si72–Si46"]}, "outcome": "One saddle was found on the path. After that the new bonds are made, but what leaves had to be dragged off, and fell back when it was let go, so the path's end is no minimum. The path's end lies 0.23 eV above the saddle, so the whole step needs more than its barrier. The step's largest rise is from the surface before the step to the products apart.", "values": [{"quantity": "barrier, for a part of the step", "definition": "The energy of the saddle less that of the surface before the step.", "eV": {"r²SCAN+rVV10": 1.92, "CCSD(T) on a cluster": 2.03, "HSE06-D3(BJ)": 1.96, "rev-vdW-DF2": 1.71, "RPBE": 1.81, "ωB97M-V on a cluster": 1.87}, "agreement": "The slab's 3 methods with dispersion span 0.25 eV, or 13% of r²SCAN+rVV10's value.", "zero_point_term_to_add_eV": {"r²SCAN+rVV10": -0.05}}, {"quantity": "largest rise", "definition": "Each method's own largest rise from one state to a later one, between the reactants and the products, among the states that it calculated. In r²SCAN+rVV10 it's from the surface before the step to the products apart.", "eV": {"r²SCAN+rVV10": 2.3, "CCSD(T) on a cluster": 2.21, "HSE06-D3(BJ)": 2.36, "rev-vdW-DF2": 1.98, "RPBE": 1.81, "ωB97M-V on a cluster": 2.06}, "agreement": "The slab's 3 methods with dispersion span 0.38 eV, or 17% of r²SCAN+rVV10's value.", "zero_point_term_to_add_eV": {"r²SCAN+rVV10": -0.07}}, {"quantity": "reaction energy", "definition": "The energy of the products apart less that of the surface before the step. It's negative where the step releases energy. The surface after is the lowest of 2 relaxed forms.", "eV": {"r²SCAN+rVV10": 2.3, "CCSD(T) on a cluster": 2.21, "HSE06-D3(BJ)": 2.36, "rev-vdW-DF2": 1.98, "RPBE": 1.46, "ωB97M-V on a cluster": 2.06}, "agreement": "The slab's 3 methods with dispersion agree on the sign, and span 0.38 eV, or 17% of r²SCAN+rVV10's value. RPBE, without dispersion, has the same sign as r²SCAN+rVV10.", "zero_point_term_to_add_eV": {"r²SCAN+rVV10": -0.07}}], "notes": ["Where two minima follow each other on the path, the saddle between them wasn't located. They can differ in conformation or in bonding.", "A separate search over sites and conformers found no product of this equation alone that lies more than 0.05 eV below this path's.", "No rate is given, since the barrier or the vibrations that were calculated don't support one."], "states": {"about": "All of these are r²SCAN+rVV10's, unless a key names another method. An atom's number is its place in the cell, and a bonded neighbour is any atom within about 1.3 times the sum of the covalent radii, which at a saddle can be a mere contact. Energies count from the surface before the step, with any arriving gas far away. An imaginary wavenumber is from DFT's curvature along a direction that the optimiser's model gave, so its size is roughly a lower limit. Stiff vibrations are the harmonic ones above 1300 cm⁻¹, of the atoms around the reacting bonds alone. A slab's gap and edges are those of the whole thin slab at its k-points, surface states and underside included, so they aren't the material's own. Those points omit Γ, so they can overstate even the slab's gap, and serve only to compare states. Where a molecule has no bound empty level, its LUMO is a state of its box. The dipole is the whole cell's, and is positive where its positive end is on top. Bader's charges are left out where their basins were doubtful, and on a slab with covalent bonds between like atoms, where their signs can mislead. Hirshfeld's are on another scale, and are usually several times smaller. ", "in_order": [{"state": "the surface before the step", "is": "a minimum", "energy_eV": 0.0, "lengths_Å": {"Si46–O73": 3.33, "Si72–O73": 1.64, "Si72–Si46": 2.34}, "stiff_vibrations_per_cm": [3793, 3806, 3809], "bonded_neighbours_Å": {"Si46": "Si72 2.34, Si37 2.35, Si45 2.35, Si43 2.35", "Si72": "O73 1.64, O77 1.64, O75 1.64, Si46 2.34", "O73": "H74 0.96, Si72 1.64"}, "hirshfeld_charges_e": {"Si46": -0.01, "Si72": 0.42, "O73": -0.29}, "gap_eV": {"r²SCAN+rVV10": 1.43, "HSE06-D3(BJ)": 1.86}, "band_edges_from_the_vacuum_eV": {"r²SCAN+rVV10": {"highest_filled": -5.01, "lowest_empty": -3.58}, "HSE06-D3(BJ)": {"highest_filled": -5.28, "lowest_empty": -3.43}}, "dipole_e_Å": 0.03}, {"state": "the path's start", "is": "a minimum", "energy_eV": 0.02, "lengths_Å": {"Si46–O73": 3.19, "Si72–O73": 1.63, "Si72–Si46": 2.35}}, {"state": "the saddle", "is": "a saddle", "energy_eV": 1.92, "lengths_Å": {"Si46–O73": 1.82, "Si72–O73": 1.85, "Si72–Si46": 2.59}, "angles_deg": {"Si72–O73–Si46": 90, "Si72–Si46–O73": 45}, "stiff_vibrations_per_cm": [3563, 3804, 3828], "bonded_neighbours_Å": {"Si46": "O73 1.82, Si45 2.34, Si37 2.35, Si43 2.38", "Si72": "O77 1.65, O75 1.65, O73 1.85", "O73": "H74 0.98, Si46 1.82, Si72 1.85"}, "hirshfeld_charges_e": {"Si46": 0.1, "Si72": 0.34, "O73": -0.19}, "gap_eV": {"r²SCAN+rVV10": 1.42, "HSE06-D3(BJ)": 1.85}, "dipole_e_Å": 0.18}, {"state": "intermediate 1", "is": "a minimum", "energy_eV": 1.91, "lengths_Å": {"Si46–O73": 1.76, "Si72–O73": 1.93, "Si72–Si46": 2.84}}, {"state": "the path's end", "is": "no minimum, but the point to which the atoms were dragged", "energy_eV": 2.16, "lengths_Å": {"Si46–O73": 1.67, "Si72–O73": 3.48, "Si72–Si46": 5.04}}, {"state": "the surface after the step", "is": "a minimum", "lengths_Å": {"Si46–O73": 1.66}, "stiff_vibrations_per_cm": [3812], "bonded_neighbours_Å": {"Si46": "O73 1.66, Si45 2.34, Si37 2.35, Si43 2.35", "O73": "H74 0.96, Si46 1.66"}, "hirshfeld_charges_e": {"Si46": 0.16, "O73": -0.29}, "gap_eV": {"r²SCAN+rVV10": 1.42, "HSE06-D3(BJ)": 1.84}, "band_edges_from_the_vacuum_eV": {"r²SCAN+rVV10": {"highest_filled": -4.98, "lowest_empty": -3.56}, "HSE06-D3(BJ)": {"highest_filled": -5.22, "lowest_empty": -3.38}}, "dipole_e_Å": 0.04}, {"state": "the leaving gas", "is": "a molecule of SiH₂O₂", "stiff_vibrations_per_cm": [3754, 3830], "bonded_neighbours_Å": {"Si72": "O77 1.64, O75 1.66"}, "hirshfeld_charges_e": {"Si72": 0.28}, "homo_lumo_gap_eV": {"r²SCAN+rVV10": 4.35, "HSE06-D3(BJ)": 5.18}}]}, "structures": {"about": "Positions in Å of the reacting groups and the atoms that hold them, with the vacuum along +z. The minima and saddles are r²SCAN+rVV10's. The slab is periodic in its plane, so two bonded atoms may be printed a cell apart.", "the path's start": "Si37 5.76 5.54 13.78; Si43 1.93 5.55 13.78; Si45 3.85 2.23 13.76; Si46 3.84 4.44 14.56; Si72 3.86 4.38 16.91; O73 2.66 5.39 17.36; H74 2.61 5.64 18.29; O75 3.70 2.85 17.48; H76 3.05 2.27 17.07; O77 5.24 4.95 17.58; H78 5.97 4.34 17.65", "the saddle": "Si37 5.77 5.55 13.80; Si43 1.95 5.53 13.73; Si45 3.85 2.21 13.78; Si46 3.87 4.41 14.58; Si72 4.93 3.90 16.89; O73 3.31 4.58 16.31; H74 2.82 5.36 16.63; O75 4.52 2.81 18.06; H76 4.40 1.90 17.76; O77 5.45 5.20 17.78; H78 5.58 5.03 18.72", "the surface after the step": "Si37 5.76 5.54 13.76; Si43 1.93 5.54 13.76; Si45 3.85 2.21 13.77; Si46 3.85 4.42 14.54; O73 3.85 4.32 16.20; H74 3.86 5.15 16.69"}, "notes_on_the_results": {"doubts": ["Another proposed path, which might be lower, came to nothing in DFT. The path has a hump, at which no saddle was found."]}, "run_times": ["relaxations with the learned potential PET-MAD and D3(BJ) (78 atoms): 112 s on 8 vCPUs (AMD EPYC).", "search for the step's paths with the learned potential PET-MAD and D3(BJ) (78 atoms): 1,958 s on 16 vCPUs (AMD EPYC).", "starts for a second search with the learned potential PET-MAD and D3(BJ) (78 atoms): 355 s on 8 vCPUs (AMD EPYC).", "searches for saddles and their ends with a learned potential, and not DFT (78 atoms): 57 s on one shared H100.", "single points on a second search's paths with the learned potential PET-MAD and D3(BJ) (78 atoms): 79 s on 4 vCPUs (AMD EPYC).", "search for the lowest product with the learned potential PET-MAD and D3(BJ) (78 atoms): 179 s on 16 vCPUs (AMD EPYC).", "first guesses at the step's saddles with the learned potential PET-MAD and D3(BJ) (78 atoms): 316 s on 16 vCPUs (AMD EPYC).", "relaxations with a learned potential, and not DFT (73 atoms): 10 s on one shared H100.", "checks of the proposed structures with the learned potential PET-MAD and D3(BJ) (78 atoms): 29 s on 8 vCPUs (AMD EPYC).", "single points of a molecule or a capped cluster in HSE06-D3(BJ), ωB97M-V, r²SCAN+rVV10, in a triple-zeta basis, in PySCF, 4 runs (5 to 20 atoms): 25 to 146 s each on 8 vCPUs (AMD EPYC).", "CCSD(T) of a molecule or a capped cluster in a triple-zeta basis, with MP2 in a quadruple-zeta one, in PySCF, 2 runs (20 atoms): 488 to 511 s each on 16 vCPUs (AMD EPYC).", "CCSD(T) of a molecule or a capped cluster in a triple-zeta basis, with MP2 in a quadruple-zeta one, in PySCF, 2 runs (5 to 15 atoms): 20 to 120 s each on 8 vCPUs (Intel Xeon)."]}